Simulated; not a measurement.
{"material": "amorphous Zr₄₉Nb₄₀Hf₁₁ oxide", "family": "optical oxide films and glasses", "design": {"base": "Zr", "second": "Hf", "second_percent": 11, "third": "Nb", "third_percent": 40, "fourth": null, "fourth_percent": 0}, "nominal_atomic_percent": {"Hf": 3.44, "Nb": 12.5, "O": 68.75, "Zr": 15.31}, "method": "One cell of this glass, which learned potentials quenched from the melt and DFT then relaxed. One cell's values scatter about the glass's. Springs kept the hot anions from pairing. So fast a quench leaves more disorder than a real glass has, and the composition may really crystallise or unmix. VASP then calculated the cells in r²SCAN+rVV10 at one k-point, without spin. A cell counts as relaxed if no force is over 0.15 eV/Å. A learned potential proposes how the ions follow a strain or a field, and directions in which it slides are pinned. That can leave one cell's modulus a fifth too high. The moduli are Voigt's averages, an upper bound. Neighbours are counted within 1.32 times the cation's usual distance to its three nearest anions, and their means are over the cations. The mean bond length averages each kind of bond's median. The formation energy is from the elements' crystals and molecules, whose runs had their own cutoff and k-meshes, with no correction. The electrons' responses are plain r²SCAN's. The spectrum is of independent electrons on a finer mesh, with the empty bands raised by HSE06's shift. Tauc's line is fitted where α is 30,000 to 200,000 per cm, and no gap is given where it ends well below the cells' lowest transitions. The index is at 633 nm, from ε∞ in a finite field, with that spectrum's dispersion.", "check_against_measurements": {"summary": "Against measurements on dense films and bulk glasses of oxides and oxynitrides, this method's mean error, and its root-mean-square error in a change, were: density 1% low and 5% (45 cases); Young's modulus 18% low and 21% (29 cases); index 1% high and 3% (34 cases); dielectric constant κ 3% low and 37% (76 cases); Tauc gap 13% low and 23% (31 cases, and 1 with no value). Over amorphous materials of all sorts, they were 1% high and 2% for 50 bond lengths, and 1% high and 13% for 53 coordination numbers. No formation energy or thermal conductivity was compared.", "properties": {"density": {"bar": "met", "least_change_taken_as_resolved": "12%"}, "Young's modulus": {"bar": "missed, with an error in a change of 21% (23% among films), against a bar of 11% and 64% for predicting no change", "least_change_taken_as_resolved": "26%"}, "refractive index": {"bar": "missed, with an error in a change of 4.1% among films, against a bar of 3.5% and 19% for predicting no change", "least_change_taken_as_resolved": "7%"}, "dielectric constant κ": {"bar": "missed, with an error in a change of 37% (45% among films), against a bar of 15% and 90% for predicting no change", "least_change_taken_as_resolved": "57%"}, "Tauc gap": {"bar": "missed, with an error in a change of 23%, against a bar of 9% and 39% for predicting no change", "least_change_taken_as_resolved": "26%"}, "mean bond length": {"bar": "missed, with an error in a change of 2.7% among films, against a bar of 2% and 22% for predicting no change", "least_change_taken_as_resolved": "4%"}, "mean coordination number": {"bar": "missed, with an error in a change of 13% (15% among films), against a bar of 10% and 69% for predicting no change", "least_change_taken_as_resolved": "17%"}}}, "known_limit": "In the comparison with measurements, five of nine films with much La or Zr had a calculated κ of 1.6 to 1.8 times the measured one, though two of LaLuO₃ had a third too little. So a rise in κ that comes from adding either may not be real.", "atoms_in_the_cell": {"Hf": 4, "Nb": 12, "O": 68, "Zr": 15}, "density_g_per_cm3": 5.1, "youngs_modulus_gpa": 82.39, "mean_coordination": 6.226, "mean_bond_length_angstrom": 2.068, "formation_energy_ev_per_atom": -3.314, "static_dielectric_constant": 19.461, "refractive_index": 2.091, "tauc_gap_ev": 4.571, "bulk_modulus_gpa": 77.938, "shear_modulus_gpa": 31.118, "electronic_dielectric_constant": 4.196, "hse06_gap_between_levels_at_gamma_ev": 4.512, "failures": [], "structure_from_the_learned_potential": {"cubic_cell_side_angstrom": 11.217, "positions_angstrom": {"Hf": [[3.18, 7.149, 10.966], [6.034, 4.028, 5.065], [9.227, 5.025, 2.684], [10.707, 1.781, 6.343]], "Nb": [[3.621, 3.32, 2.823], [2.19, 0.277, 6.972], [9.871, 7.157, 11.083], [6.822, 2.887, 2.296], [1.08, 5.579, 8.972], [6.652, 7.879, 10.626], [2.878, 3.708, 6.572], [11.205, 9.219, 5.724], [5.316, 1.909, 10.79], [9.996, 1.726, 1.656], [8.342, 8.746, 2.308], [7.688, 1.471, 7.5]], "O": [[1.984, 3.895, 8.438], [9.449, 2.139, 8.023], [2.557, 10.8, 8.707], [9.909, 8.569, 1.103], [6.623, 2.524, 6.421], [4.257, 2.858, 9.396], [3.211, 1.524, 3.299], [3.45, 1.377, 11.139], [1.052, 1.607, 10.707], [0.392, 10.383, 10.173], [3.713, 5.4, 10.102], [5.576, 0.09, 10.711], [0.404, 0.131, 5.543], [5.285, 4.324, 3.066], [11.044, 5.506, 3.578], [7.345, 10.872, 7.083], [2.565, 8.984, 10.496], [2.275, 4.432, 3.409], [0.997, 4.741, 10.651], [0.533, 0.992, 7.987], [0.194, 7.438, 5.87], [0.107, 1.015, 2.713], [7.73, 4.128, 3.8], [1.73, 2.226, 6.206], [6.156, 3.852, 10.64], [7.641, 7.663, 7.166], [8.692, 6.924, 3.245], [4.616, 4.412, 7.133], [6.103, 2.073, 3.842], [8.981, 10.295, 3.065], [6.952, 9.424, 9.565], [8.911, 1.076, 5.702], [9.058, 5.862, 6.011], [9.54, 0.261, 0.457], [10.645, 3.53, 1.963], [10.402, 5.911, 1.151], [7.189, 8.773, 3.956], [9.174, 9.34, 5.752], [0.207, 7.318, 10.028], [1.878, 5.127, 6.116], [1.634, 9.506, 6.838], [6.324, 6.555, 9.353], [2.601, 3.645, 1.138], [7.184, 1.767, 0.595], [2.17, 10.518, 1.715], [10.573, 9.215, 7.875], [8.01, 4.187, 1.254], [9.169, 5.384, 10.081], [6.208, 5.962, 5.322], [7.24, 9.563, 0.976], [10.773, 5.529, 7.91], [5.04, 2.557, 1.426], [2.929, 10.943, 5.086], [3.9, 1.174, 6.922], [8.516, 1.815, 2.737], [7.022, 1.739, 9.285], [2.153, 6.583, 1.28], [10.621, 3.513, 5.531], [5.96, 10.914, 4.812], [4.991, 7.779, 0.24], [0.608, 9.35, 3.97], [7.462, 4.399, 8.401], [9.765, 2.519, 10.818], [2.214, 7.051, 8.714], [4.073, 3.219, 5.007], [8.839, 7.759, 9.428], [8.905, 11.014, 9.209], [7.861, 7.117, 0.641]], "Zr": [[7.904, 10.734, 4.793], [2.21, 10.961, 11.034], [1.207, 9.025, 8.836], [1.571, 11.075, 3.493], [8.588, 6.022, 8.139], [7.609, 11.086, 10.833], [5.297, 4.734, 9.038], [11.048, 5.423, 5.561], [8.554, 9.335, 7.988], [4.53, 0.993, 4.98], [1.068, 5.013, 1.822], [8.169, 3.665, 10.367], [10.567, 0.928, 9.705], [7.69, 7.18, 5.165], [2.418, 3.07, 10.401]]}}, "structure_relaxed_by_dft": {"cubic_cell_side_angstrom": 11.174, "positions_angstrom": {"Hf": [[3.12, 7.07, 10.878], [5.997, 4.064, 5.055], [9.187, 4.974, 2.701], [10.689, 1.815, 6.363]], "Nb": [[3.605, 3.336, 2.859], [2.203, 0.277, 6.962], [9.841, 7.054, 10.999], [6.79, 2.852, 2.312], [1.095, 5.525, 8.829], [6.668, 7.84, 10.523], [2.834, 3.738, 6.536], [11.142, 9.243, 5.692], [5.309, 1.879, 10.773], [9.881, 1.654, 1.726], [8.303, 8.639, 2.226], [7.66, 1.506, 7.453]], "O": [[1.998, 3.787, 8.404], [9.448, 2.179, 8.053], [2.591, 10.75, 8.693], [9.906, 8.46, 1.058], [6.515, 2.493, 6.391], [4.302, 2.807, 9.349], [3.214, 1.534, 3.325], [3.456, 1.413, 11.155], [1.103, 1.628, 10.63], [0.404, 10.355, 10.137], [3.695, 5.276, 10.095], [5.538, 0.065, 10.671], [0.407, 0.165, 5.521], [5.253, 4.367, 3.07], [10.983, 5.532, 3.583], [7.254, 10.908, 7.098], [2.528, 8.929, 10.475], [2.261, 4.45, 3.498], [1.007, 4.758, 10.531], [0.567, 0.984, 7.967], [0.138, 7.453, 5.849], [0.106, 0.937, 2.652], [7.702, 4.071, 3.818], [1.727, 2.242, 6.159], [6.174, 3.83, 10.632], [7.592, 7.687, 7.106], [8.62, 6.882, 3.224], [4.554, 4.445, 7.116], [6.013, 2.119, 3.862], [9.045, 10.183, 2.941], [6.905, 9.4, 9.463], [8.882, 1.127, 5.736], [8.945, 5.851, 5.966], [9.494, 0.24, 0.447], [10.548, 3.439, 2.114], [10.352, 5.8, 1.132], [7.173, 8.805, 3.852], [9.119, 9.438, 5.674], [0.193, 7.255, 9.91], [1.786, 5.205, 6.293], [1.628, 9.48, 6.816], [6.387, 6.482, 9.227], [2.534, 3.634, 1.208], [7.168, 1.715, 0.638], [2.265, 10.498, 1.705], [10.514, 9.197, 7.823], [8.011, 4.074, 1.278], [9.076, 5.338, 10.028], [6.135, 6.008, 5.268], [7.2, 9.471, 0.885], [10.66, 5.516, 7.877], [5.032, 2.575, 1.448], [2.962, 10.892, 5.101], [3.89, 1.201, 6.938], [8.371, 1.578, 2.871], [7.056, 1.718, 9.307], [2.141, 6.54, 1.29], [10.587, 3.526, 5.5], [6.011, 10.917, 4.721], [4.972, 7.69, 0.082], [0.644, 9.329, 3.957], [7.424, 4.293, 8.307], [9.772, 2.511, 10.886], [2.264, 7.006, 8.711], [4.054, 3.235, 5.014], [8.763, 7.744, 9.407], [8.909, 10.98, 9.15], [7.824, 7.048, 0.641]], "Zr": [[7.959, 10.852, 4.558], [2.245, 10.929, 10.968], [1.193, 8.985, 8.803], [1.63, 11.029, 3.466], [8.466, 6.0, 8.101], [7.591, 11.028, 10.742], [5.308, 4.68, 9.005], [10.945, 5.452, 5.58], [8.497, 9.353, 7.909], [4.56, 1.003, 5.01], [1.05, 5.011, 1.891], [8.158, 3.565, 10.307], [10.557, 0.951, 9.699], [7.609, 7.236, 5.116], [2.467, 3.106, 10.388]]}}, "run_times": ["melt and quench on the learned potential PET-MAD-S 1.6 (with VASP's single points, to correct its pressure), 6 runs (96 to 103 atoms): 7,129 to 8,699 s each on 4 vCPUs (AMD EPYC).", "r²SCAN+rVV10 relaxation in VASP, 6 runs (96 to 103 atoms): 527 to 1,075 s each on 16 vCPUs (AMD EPYC, Intel Xeon).", "r²SCAN response to a field in VASP, 4 runs (96 to 99 atoms): 1,269 to 3,172 s each on 16 vCPUs (AMD EPYC, Intel Xeon).", "r²SCAN+rVV10 force constants in VASP, 4 runs (96 to 99 atoms): 494 to 637 s each on 16 vCPUs (AMD EPYC, Intel Xeon).", "r²SCAN+rVV10 elastic constants in VASP, 6 runs (96 to 103 atoms): 1,058 to 2,131 s each on 16 vCPUs (AMD EPYC, Intel Xeon).", "HSE06 levels in VASP, 4 runs (96 to 99 atoms): 171 to 332 s each on 16 vCPUs (AMD EPYC, Intel Xeon).", "r²SCAN optical spectrum in VASP, 4 runs (96 to 99 atoms): 938 to 1,272 s each on 16 vCPUs (AMD EPYC).", "r²SCAN response to a field in VASP (again, by damped steps, as the Born charges had missed their sum rule) (99 atoms): 8,386 s on 16 vCPUs (AMD EPYC)."]}